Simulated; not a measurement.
{"property": "adsorption energy beyond DFT", "adsorbate": "CH4", "adsorbate_name": "methane", "adsorbate_formula": "CH4", "surface": "bare Mo(110)", "series": ["Adsorption of the hydrides of C, N, O and F on bare Mo(110), changing the element", "Adsorption of the fluoromethanes on bare Mo(110), changing the number of F", "Adsorption of CHx on bare Mo(110), changing the number of H", "Adsorption of compounds of C on bare Mo(110), changing the ligands", "Adsorption of the compounds MH4 on bare Mo(110), changing the central atom M", "Adsorption of CH4 on the close-packed faces of bare metals, changing the metal", "Adsorption of CH4 on the metals, nitrides and oxides that meet in selective deposition, changing the surface"], "definition": "The energy of the slab with one adsorbate, less those of the relaxed clean slab and the free adsorbate, so that a negative one means binding. It has no zero-point, thermal or spin–orbit term.", "slab": "The slab was cut from the bulk crystal, with 4 atomic layers. The lowest 2 are held at the bulk's places. Its cell has 64 Mo, and one adsorbate on one side, which is 0.89 per nm².", "structures": "A value beyond DFT is from single points on r²SCAN+rVV10's lattice and structures, and not at its own minimum. The structure with the adsorbate is the lowest found in which it stays whole, from poses that learned potentials proposed. Its C is near enough to the surface's Mo for a long or partial bond.", "methods": {"RPA": "Exact exchange and the RPA's correlation on PBEsol's orbitals, with PAW, cutoffs of 570 eV for the orbitals and 200 eV for the response, and the DFT code's own corrections for that cutoff and for the mesh. It takes the whole slab, without spin, in a cell 24 Å high, with a shifted 2×2 mesh, and the free adsorbate in a box. The slab has Fermi–Dirac smearing of 0.1 eV.", "the functionals": "Plane-wave PAW DFT, with a dipole correction and Gaussian smearing of 0.2 eV, extrapolated to none. r²SCAN+rVV10 relaxed the slabs at a cutoff of 570 eV with a Γ-centred 3×3 mesh. rev-vdW-DF2 and vdW-DF2 each relaxed the lowest structure and its references again, with no search of its own (so a looser form may be lower in it) and with the slab scaled to its own lattice, at 510 eV (570 for vdW-DF2). The free adsorbate is in a box, at Γ with 0.01 eV of smearing. The DFT code's cutoffs are the middle of a smooth edge, and its single points have its search for lower electronic states. The slab's runs have no spin."}, "known_errors": {"beyond DFT": "This sort of face and adsorbate is unchecked against measurements. Against 16 measured energies of NH₃ and small organic molecules on Cu, Ag, Au and Pt, RPA erred by 0.12 eV (18%) on average, and missed our marks for changes between like cases; r²SCAN+rVV10 erred by 0.22 eV (31%) in the same cases. In tests of convergence alone, a finer mesh or a higher response cutoff moved the RPA by 0.01 eV (1%) on average.", "the functionals": "Against 16 measured energies of NH₃ and small organic molecules on Cu, Ag, Au and Pt, r²SCAN+rVV10 failed our check. It missed them by 0.22 eV on average (31% of their mean), always binding too strongly, and changes between like cases by 0.22 eV (42%). The other methods' errors in the energies were 11% in rev-vdW-DF2, 34% in vdW-DF2 and 55% in RPBE (4 cases). Against the RPA on its own structures, on Cu, Ru, Mo and TiN, r²SCAN+rVV10 bound molecules more strongly by 0.42 eV on average (44%, in 38 cases), and atoms and radicals by 0.45 eV (12%, in 17). rev-vdW-DF2 did so by 21% and 13%. In 70 random cases, two searches that were at least as thorough as this one differed by over 0.05 eV in five (by up to 1.2 eV, or about 50%), and in a sixth only one of them found a minimum with the molecule whole. So a lower structure is missed in a few per cent or more. In 25 cases, 1.3 to 2 times the area moved the energy by 0.02 eV on average (1%), and 0.19 at most. On ten metallic faces two more held layers moved CO's and O's energies by 0.06 eV on average (2%), and by 0.13 at most."}, "adsorption_energy_eV": {"RPA": 0.0, "r²SCAN+rVV10": -0.18, "rev-vdW-DF2": -0.12, "vdW-DF2": -0.11}, "agreement": "The methods disagree on the sign, which isn't negative in RPA.", "structure": {"about": "In Å, from the slab's nearest atom, with z along the outward normal.", "cell_ang": [[10.891, 0.0, 0.0], [-3.63, 10.268, 0.0], [0.0, 0.0, 24.0]], "adsorbate": ["C 0.00 0.00 2.95", "H 0.74 -0.52 2.33", "H -0.52 -0.74 3.56", "H -0.74 0.53 2.33", "H 0.52 0.74 3.55"], "nearest_atoms_of_the_slab": ["Mo 0.00 0.00 0.00", "Mo 2.74 0.00 -0.08", "Mo 0.91 -2.58 -0.08", "Mo -0.91 2.58 -0.08", "Mo -2.74 0.00 -0.08", "Mo 1.82 2.58 -0.07", "Mo -1.82 -2.58 -0.07", "Mo -3.63 2.57 -0.06", "Mo 3.63 -2.57 -0.06", "Mo 1.81 -1.28 -2.19"]}, "run_times": ["the RPA on PBEsol's orbitals, in the DFT code (69 atoms): 221 s on one H200.", "the RPA on PBEsol's orbitals, in the DFT code (64 atoms): 235 s on one H100.", "the RPA on PBEsol's orbitals, for the free adsorbate, in the DFT code (5 atoms): 16 s on one H200."]}